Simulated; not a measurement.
{"formula": "HoTaO4", "space_group": "C2/c", "property": "point defect", "of": {"defect": "Ho on Ta's site"}, "method": {"name": "HSE06 supercell at one k-point, with the atoms held where r²SCAN left them after a search in PBEsol, and corrected for its size, with the 4f electrons of Ho held in the core, as many as Ho³⁺ has", "program": "VASP 6.6.1, with our DFT code for the band gap and the permittivities, and pydefect 0.10.1 for the correction", "known_error": "This sort of defect wasn't checked systematically, but donors' levels deeper than 0.1 eV were 0.3 eV from measured ones on average, and anion vacancies' 0.5 eV; any level at which the 4f shell of Ho gains or loses an electron is missing, and so is any charge that needs one; it binds localised holes less deeply than our study in r²SCAN, by up to 2 eV in the widest gaps."}, "notes": ["Charges from 0 to −2 were calculated, in a supercell of 60 atoms whose images lie 9.8 Å apart. There, at one mean-value k-point, away from Γ, VASP relaxed ten defect structures with PBEsol, and then, with r²SCAN, the best at each charge that the defect held. A relaxation stops, often at its first step in the second functional, once it is predicted to gain under 4 meV more in the first or 8 meV in the second, and that gain is counted. One that runs out of steps may have up to 50 meV left. The size correction (after Kumagai and Oba) uses a static permittivity of 13 to 29 by axis.", "This Ho has no valence electron left to give once the defect's charge is −2, so at 0 the further holes are on the host's atoms. Only the nearest neighbours are listed, so longer bonds may be left out.", "In such a compound of Ta, HSE06's gap may be too wide as well as too narrow, and the levels' depths err with it.", "The remaining notes are on the crystal's structure and ground state.", "Ho is calculated as trivalent, with its 4f electrons held in the core, so their moment and levels are left out. Its PAW file is pslibrary's, regenerated with an added f projector that was set by agreement with VASP.", "The gap in r²SCAN is usually too narrow, but the 4f levels that are left out, above all Pr's and Tb's, can really lie inside a wide gap, and make the real one narrower still.", "The ground state's values with spin–orbit coupling are our DFT code's without it, plus the changes that VASP finds in r²SCAN, since our DFT code can't add it with our PAW files that hold 4f electrons in the core."], "caution": "Some of these results are doubtful; see the notes after them.", "structure": {"cell": {"a": 6.963, "b": 10.901, "c": 5.048, "beta": 130.83}, "sites": [["Ho", "4e", 0, 0.1312, 0.25], ["Ta", "4e", 0, 0.6026, 0.25], ["O", "8f", 0.1587, 0.2894, 0.6604], ["O", "8f", 0.2442, 0.4687, 0.2133]], "relaxed_in": "r²SCAN", "starting_structure": "a calculated one from the Materials Project"}, "values": {"host_band_gap_eV": 5.72, "stable_charges": [0, -1, -2], "further_charges_may_be_stable": true, "transition_levels": [{"charges": "0/-1", "above_valence_band_eV": 0.76, "below_conduction_band_eV": 4.96}, {"charges": "-1/-2", "above_valence_band_eV": 1.3, "below_conduction_band_eV": 4.41}]}, "ground_state": {"method": "r²SCAN", "program": "our DFT code", "energy_above_hull_meV_per_atom": 0, "magnetic_order_without_4f_moments": "none"}, "notes_on_the_results": {"notes": ["VASP then ran HSE06 on four of the defect's structures and on the perfect cell, with the atoms held. Those are the states that were stable in r²SCAN or might become so, and the hybrid hasn't tested any other charge. The valence-band top is the perfect cell's highest level, moved by r²SCAN's step from its k-point to the true top, and the gap of 5.7 eV is HSE06's by our DFT code. These values leave out spin–orbit coupling, which narrows the ground state's gap by 0.04 eV. The 4f electrons of Ho are held in the core, so any band edge, level or trapping that they would bring is left out.", "As the Fermi level rises through the gap, the defect's charge goes from 0 to −1, then −2. (0/−1) lies 0.76 eV above the valence-band top and 4.96 eV below the conduction-band bottom. (−1/−2) lies 1.30 eV above the valence-band top and 4.41 eV below the conduction-band bottom. No positive state was found to be stable in the gap.", "Counting from the valence-band top, the study from r²SCAN's energies, in the same gap, has (0/−1) unsettled at 0.21 eV; (−1/−2) at 1.58 eV. That study's energy at a charge of −1 isn't plain r²SCAN's, whose self-interaction tends to spread a carrier. The trapped hole's energy is taken from its orbital, as calculated in the same structure without that carrier.", "At a charge of −2, it has 6 O at 2.09 to 2.50 Å, where Ta had 6 O at 1.86 to 2.34 Å. At a charge of −1, with one unpaired electron and 72% of the atoms' spin on one O, it has 6 O at 2.07 to 2.52 Å, where Ta had 6 O at 1.86 to 2.34 Å. At a charge of 0, it has 6 O at 2.12 to 2.23 Å, where Ta had 6 O at 1.86 to 2.34 Å, and 2 O atoms have moved 1.0 Å off their sites, and two O have formed a bond of 1.52 Å.", "At a charge of 0, HSE06 leaves a force of 0.9 eV/Å, net of any in the perfect cell, on an atom, so that state might gain up to some tenths of an eV by relaxing. With self-interaction taken out, the study in r²SCAN traps a hole 1.58 eV from the valence-band top, at a charge of −1. Methods can differ by half an eV or more on such a carrier, even on one structure.", "No run was made at a positive charge, since the search stops where PBEsol shows no level of the defect's own for more holes, so such a state isn't ruled out.", "Another form of this crystal is 3 meV per atom lower, so this one may be unstable to a distortion that this supercell can't hold."]}, "run_times": {"this_property": ["Our DFT code, r²SCAN single point (12 atoms, 75 k-points): 6 s on 4 vCPUs (AMD EPYC 9R45).", "Our DFT code, HSE06 single point with band energies (12 atoms, 45 k-points, bands at 4 k-points): 52 s on 16 vCPUs (Intel Xeon).", "Our DFT code, r²SCAN single point with band energies (12 atoms, 147 k-points, bands at 4 k-points): 11 s on 4 vCPUs (Intel Xeon 6975P-C).", "Our DFT code, r²SCAN DFPT Γ-point phonons, permittivity and Born charges with their ground state (12 atoms, 75 k-points, 144-point k-mesh for the field's response in a reduced basis, 672-point k-mesh for the sum of the electric susceptibility): 11 min on 4 vCPUs (Intel Xeon 6975P-C).", "pydefect, finite-size charge corrections, 18 runs: 2 to 5 s each on 4 vCPUs (AMD EPYC), summing to 50 s.", "Its runs, timed or not, include those on the perfect crystal, and the semilocal search for the defect's structures."]}}